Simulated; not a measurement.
{"formula": "Cu4SiP8", "space_group": "I4_1/a", "property": "Seebeck coefficient against doping and temperature", "of": {"carriers": "holes"}, "method": {"name": "Boltzmann equation at a constant relaxation time, on HSE06's bands with spin–orbit coupling, as our own script fitted them to its levels and r²SCAN's", "program": "The DFT code and BoltzTraP2 26.3.1", "known_error": "In our only tests with gaps over 1 eV in r²SCAN, on three oxides and TiCoSb, whose gaps reach 2.2 eV, it fell short of all 14 measured coefficients, typically by a third. Our checks add no k-points between the lines that a note describes, so a value can occasionally be off by several times what they show, above all where many bands cross near an edge, as in a supercell."}, "notes": ["Each mass is that of one parabolic band with as many holes and the same conductivity or Seebeck coefficient.", "The values without an axis are for grains of all orientations side by side.", "While one sign of carrier conducts, the coefficient depends on how the relaxation time changes with energy, and not on its length. The second set of values has scattering in proportion to the density of states, which in doped crystals missed measurements by more, nearly always falling short, and sometimes had the wrong sign.", "The highest power factor is sought among the dopings of 10¹⁷ to 10²¹ per cm³ that give the coefficient the carriers' own sign, and leave the Fermi level within 0.5 eV of the gap.", "Doping only moves the Fermi level in the static crystal's bands, which is crude at 10²¹ per cm³. Phonon drag and polarons are left out, and whether the crystal can be so doped or so heated isn't calculated.", "The remaining notes are on the crystal's structure and ground state.", "The gap in r²SCAN is typically 20 to 30% too narrow, by our tests."], "structure": {"origin_choice": 2, "cell": {"a": 12.182, "c": 5.7}, "sites": [["Cu", "16f", 0.0121, 0.0481, 0.6893], ["Si", "4a", 0, 0.25, 0.125], ["P", "16f", 0.0886, 0.1356, 0.3715], ["P", "16f", 0.1536, 0.4776, 0.1041]], "relaxed_in": "r²SCAN", "starting_structure": "a calculated one from the Materials Project"}, "values": {"net_doping_per_cm3": [1e+18, 1e+19, 1e+20, 1e+21], "seebeck_coefficient_microvolt_per_K": {"300 K": [615, 417, 225, 66], "600 K": [693, 495, 298, 113], "900 K": [735, 537, 339, 149]}, "seebeck_coefficient_with_scattering_by_density_of_states_microvolt_per_K": {"300 K": [565, 369, 191, 46], "600 K": [657, 459, 264, 77], "900 K": [694, 496, 298, 104]}, "seebeck_coefficient_by_axis_microvolt_per_K": {"a": {"300 K": [629, 431, 234, 66], "600 K": [698, 499, 301, 114], "900 K": [737, 539, 341, 149]}, "c": {"300 K": [590, 393, 205, 68], "600 K": [683, 485, 290, 113], "900 K": [731, 532, 335, 148]}}, "conductivity_over_relaxation_time_1e18_per_ohm_m_s": {"300 K": [0.029, 0.29, 2.9, 30], "600 K": [0.029, 0.29, 2.9, 28], "900 K": [0.027, 0.27, 2.7, 26]}, "conductivity_over_relaxation_time_by_axis_1e18_per_ohm_m_s": {"a": {"300 K": [0.028, 0.28, 2.9, 32], "600 K": [0.03, 0.3, 3.0, 30], "900 K": [0.029, 0.29, 2.9, 27]}, "c": {"300 K": [0.032, 0.31, 2.9, 26], "600 K": [0.027, 0.27, 2.7, 25], "900 K": [0.025, 0.25, 2.5, 23]}}, "undoped_seebeck_coefficient_microvolt_per_K": {"900 K": -209}, "undoped_seebeck_coefficient_with_scattering_by_density_of_states_microvolt_per_K": {"900 K": -385}, "undoped_seebeck_coefficient_by_axis_microvolt_per_K": {"a": {"900 K": -167}, "c": {"900 K": -295}}, "undoped_conductivity_over_relaxation_time_1e18_per_ohm_m_s": {"900 K": 0.00012}, "undoped_conductivity_over_relaxation_time_by_axis_1e18_per_ohm_m_s": {"a": {"900 K": 0.00012}, "c": {"900 K": 0.00011}}, "undoped_carriers_of_each_sign_per_cm3": {"900 K": 1800000000000000.0}, "fermi_level_below_the_valence_band_top_eV": {"300 K": [-0.11, -0.05, 0.01, 0.15], "600 K": [-0.29, -0.17, -0.04, 0.14], "900 K": [-0.48, -0.3, -0.12, 0.11]}, "conductivity_mass_in_electron_masses": {"300 K": [0.96, 0.96, 0.96, 0.94], "600 K": [0.97, 0.97, 0.97, 1.0], "900 K": [1.0, 1.0, 1.0, 1.1]}, "seebeck_mass_in_electron_masses": {"300 K": [2.6, 2.6, 2.6, 2.3], "600 K": [2.3, 2.3, 2.3, 2.1], "900 K": [2.2, 2.2, 2.2, 2.0]}, "highest_power_factor_over_relaxation_time_1e10_W_per_m_K2_s": {"300 K": 17, "600 K": 39, "900 K": 57}, "doping_at_that_power_factor_per_cm3": {"300 K": 2e+20, "600 K": 6e+20, "900 K": 8e+20}, "seebeck_coefficient_at_that_power_factor_microvolt_per_K": {"300 K": 155, "600 K": 156, "900 K": 170}, "gap_of_these_bands_eV": 1.91}, "ground_state": {"method": "r²SCAN", "program": "dft", "energy_above_hull_meV_per_atom": 8, "magnetic_order": "none"}, "notes_on_the_results": {"notes": ["The bands are r²SCAN's, corrected by a fit to HSE06's own levels at 36 k-points. Near the edges the fit misses a point that is left out of it by about 6 meV, on average.", "The bands have a gap of 1.91 eV, against a gap of 1.41 eV in r²SCAN with spin–orbit coupling.", "Within 0.3 eV of their top, the valence bands have maxima at a point near k = (0.99, 0, 0.21) (2 valleys). Here k is in the reciprocal axes of the conventional cell. Valleys with a barrier of under 15 meV between them count as one. Where two bands cross, the interpolation can make the crossing look like a valley.", "The sums count the calculated bands' states within 1.2 eV of the band edges, with BoltzTraP2's limit on the Fermi function's argument (fd._FD_XMAX) set to 60. For the second set, our script finds the mean squared velocity at each energy in bins of 0.005 meV, on up to eight randomly shifted k-meshes.", "BoltzTraP2 interpolated the bands from 588 k-points that symmetry leaves distinct, and misses further points near the edges by about 2 meV. The crystal's lattice planes lie up to 8.6 Å apart, so each k-point near a band edge was put on a line of 12 across the zone, at right angles to those planes. As a check, the sums were repeated with lines of half as many, with other random shifts. That changes the given tables of Seebeck coefficients and conductivities by 1% or less, with a coefficient's size taken as at least 86 μV/K and at most 500.", "The undoped values hang on the gap, and the coefficient above all on the assumption that electrons and holes have the same relaxation time. At 900 K they hold only for a perfect crystal, since a real one's defects can outnumber so few carriers. At 300 and 600 K so few carriers cross the gap that they aren't given."]}, "run_times": {"this_property": ["r²SCAN+SOC single point with band energies, 10 runs (26 atoms, 24 k-points): from 19 s (bands at 6 k-points) to 65 s (bands at 51 k-points) on 16 vCPUs, summing to 8.8 min.", "Gaussian-process model of a hybrid's correction to the bands, 3 runs: 2 to 3 s each on 4 vCPUs (AMD EPYC), summing to 7 s.", "HSE06+SOC single point with band energies, 5 runs (26 atoms, 3×3×3 k-mesh, bands at 6 k-points, light settings): 3.6 to 4.2 min each on 16 vCPUs (AMD EPYC), summing to 20 min.", "r²SCAN+SOC single point with band energies, 4 runs (26 atoms, 24 k-points): from 2.7 min to 4.4 min (both of those: bands at 61 k-points) on 16 vCPUs (Intel Xeon), summing to 13 min.", "BoltzTraP2, band interpolation and Boltzmann transport, 2 runs (26 atoms, 16 bands): 20 s (588 irreducible k-points) and 28 s (525 irreducible k-points) on 4 vCPUs (AMD EPYC).", "BoltzTraP2, band interpolation and search for valleys (26 atoms, 16 bands, 351 irreducible k-points): 4 s on 4 vCPUs (AMD EPYC).", "Together these used 11 vCPU-hours."]}}